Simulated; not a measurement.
{"formula": "CsOsCl6", "space_group": "R-3m", "property": "magnetic ground state among collinear orders", "method": {"name": "r²SCAN+rVV10", "program": "dft", "known_error": "On insulators without a U in our tests, it told rightly whether a magnet has a net moment or is an antiferromagnet in 124 of 135, missed measured ordered moments by 0.4 μB on average, and gave an order to 9 of 22 that really have none. Its competing phases and elements may have used any of our builds. Put on one zero, their energies agreed within 0.13 meV per atom in nine of ten, but about one magnetic run in fifty ended in another state."}, "notes": ["The moments are spins alone, and a site's is that within a sphere whose radius is about 0.4 of its atom's shortest bond. That holds only a third to three quarters of a 4d or 5d ion's spin.", "The values with spin–orbit coupling rest on a further run, with no atom moved and the spins started along c. All the others leave it out.", "Without a U, the gap in r²SCAN+rVV10 of a compound with moments on an open d shell can be several times too narrow.", "With spin–orbit coupling a gap in r²SCAN+rVV10 is usually too narrow, so it needn't be nearer the real one than the gap without.", "The magnetic orders were compared without spin–orbit coupling, which is strong on Os, and can change which is lowest."], "caution": "Some of these results are doubtful; see the notes after them.", "values": {"magnetic_order": "antiferromagnetic", "kind_of_order_is_decided_in_this_method": true, "net_moment_μB_per_formula_unit": 0.0, "site_moments_μB": {"Os": [1.61, -1.61], "Cl": [0.09, -0.09]}, "with_spin_orbit": {"sizes_of_spin_moments_μB": {"Os": 1.54}}, "without_it_on_the_same_k_points": {"sizes_of_spin_moments_μB": {"Os": 1.61}}, "list_of_orders": [{"order": "the ground state's order (spins opposed in all of the Os–Os pairs at 6.21 Å)", "energy_meV_per_magnetic_atom": -25}, {"order": "spins opposed in 2/3 of the Os–Os pairs at 6.21 Å", "energy_meV_per_magnetic_atom": -17.3}, {"order": "spins opposed in 1/3 of the Os–Os pairs at 6.21 Å", "energy_meV_per_magnetic_atom": -9.7}, {"order": "parallel spins", "energy_meV_per_magnetic_atom": 0}]}, "structure": {"cell": {"a": 9.516, "c": 8.663}, "sites": [["Cs", "3a", 0, 0, 0], ["Os", "3b", 0, 0, 0.5], ["Cl", "18h", 0.1141, 0.8859, 0.6542]], "relaxed_in": "r²SCAN+rVV10", "starting_structure": "a calculated one, made by putting other elements into a structure from the Materials Project or the Crystallography Open Database and relaxing it with the learned potential PET-OMat"}, "ground_state": {"method": "r²SCAN+rVV10", "program": "dft", "energy_above_hull_meV_per_atom": 24}, "notes_on_the_results": {"notes": ["By their coarse meshes of k-points, the list's energies can be several meV off.", "The crystal lies 24 meV per atom above another structure of this formula, one from OQMD in space group C2/c.", "Spins are opposed in all of the Os–Os pairs at 6.21 Å and in none at 7.97 Å. The spins form alternating (001) layers, 2.9 Å apart. With its spins parallel, the net moment is 3.00 μB per formula unit, which counts the spin outside the spheres too.", "This is the lowest state found from five collinear starts. The list's distances and energies, per Os, are from rougher runs with fewer k-points, on the structure relaxed from parallel spins. With the full k-points, and relaxed only where that promised a gain, this state lies 26 meV per Os below parallel spins. Relaxing this order promised next to no gain, so its structure is the one to which the parallel start relaxed. The list leaves out the state without moments, which lies at +912."]}}